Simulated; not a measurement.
{"series": "Core levels of the products of the adsorption of compounds of Hf on α-cristobalite SiO₂(101) with 4.9 single silanols per nm²", "what_changes": "the ligands", "about": "These values are gathered from the members' own records, and the series may have further members that aren't given here. A pair of members is compared in the methods that have both. The methods disagree on it if two put it in opposite orders, each by more than any stated margin, and it's otherwise too close to tell if one is within that margin. Signs are counted likewise. A percentage is null where the mean size is within the margin. Agreement between methods doesn't show that they're right.", "quantities": [{"quantity": "Hf 4f7/2 binding energy from the clean face's vacuum level, in eV", "methods_and_checks": ["Plane-wave PAW DFT in VASP 6.6.1, as the difference of total energies with and without a core hole, corrected on a surface for the hole's periodic images. Each functional takes the same structure, which r²SCAN+rVV10 in our DFT code relaxed, mostly from a learned potential's proposal. Each element's binding energies are tied to one measured line, so the functionals' agreement on their size shows little, and it's their changes between members that test them. The runs have a frozen core, and on our test molecules r²SCAN's 2p shifts of Al, Si, P and S were on average 6 to 7% larger than all-electron PySCF's, by up to 0.6 eV, and some metals' were off by as large a share or more. A small shift whose initial- and final-state parts nearly cancel can be off by a larger one. A member with unlike atoms of an element gives the sort that its note names. Unless the quantity names an element, that atom can be of another element from one member to the next, as the one that binds comes first. Outside metals each face has its own zero, its vacuum level, so a change of binding energy between faces includes that of their potentials, and spectra wouldn't show it as it stands. Members can differ in their site and coverage, and their own records have the known errors."], "members": [{"member": "Hf(OEt)4", "note": "4f7/2 of Hf in C8H21HfO4, bonded to 4 O, and to 2 O of the surface; its sort is unchecked against measurements", "r²SCAN": 21.39, "HSE06": 21.42, "PBEsol": 21.02}, {"member": "Hf(OiPr)4", "note": "4f7/2 of Hf in C12H29HfO4, bonded to 4 O, and to 2 O of the surface; its sort is unchecked against measurements", "r²SCAN": 21.43, "HSE06": 21.47, "PBEsol": 21.07}, {"member": "Hf(NEtMe)4", "note": "4f7/2 of Hf in C12H34HfN4, bonded to 4 N, and to O of the surface; its sort is unchecked against measurements", "r²SCAN": 21.9, "HSE06": 21.92, "PBEsol": 21.55}, {"member": "Hf(NEt2)4", "note": "4f7/2 of Hf in C16H41HfN4, bonded to 4 N, and to O of the surface; its sort is unchecked against measurements", "r²SCAN": 20.49, "HSE06": 20.5, "PBEsol": 20.14}], "agreement": {"margin": 0.1, "all methods": {"on_each_member's_sign": {"agree": 4, "disagree": 0}, "on_each_pair's_order": {"agree": 5, "disagree": 0, "too_close_to_tell": 1}}, "HSE06 against r²SCAN": {"on_each_member's_sign": {"agree": 4, "disagree": 0}, "on_each_pair's_order": {"agree": 5, "disagree": 0, "too_close_to_tell": 1}, "mean_difference": 0.025, "mean_absolute_difference_as_percent_of_the_mean_size": 0.1, "mean_absolute_difference_in_changes_between_members_as_percent_of_their_mean_size": 2.3}, "PBEsol against r²SCAN": {"on_each_member's_sign": {"agree": 4, "disagree": 0}, "on_each_pair's_order": {"agree": 5, "disagree": 0, "too_close_to_tell": 1}, "mean_difference": -0.357, "mean_absolute_difference_as_percent_of_the_mean_size": 1.7, "mean_absolute_difference_in_changes_between_members_as_percent_of_their_mean_size": 1.6}}}, {"quantity": "shift of the named atom's line from the free molecule's, in eV", "methods_and_checks": ["Plane-wave PAW DFT in VASP 6.6.1, as the difference of total energies with and without a core hole, corrected on a surface for the hole's periodic images. Each functional takes the same structure, which r²SCAN+rVV10 in our DFT code relaxed, mostly from a learned potential's proposal. Each element's binding energies are tied to one measured line, so the functionals' agreement on their size shows little, and it's their changes between members that test them. The runs have a frozen core, and on our test molecules r²SCAN's 2p shifts of Al, Si, P and S were on average 6 to 7% larger than all-electron PySCF's, by up to 0.6 eV, and some metals' were off by as large a share or more. A small shift whose initial- and final-state parts nearly cancel can be off by a larger one. A member with unlike atoms of an element gives the sort that its note names. Unless the quantity names an element, that atom can be of another element from one member to the next, as the one that binds comes first. Outside metals each face has its own zero, its vacuum level, so a change of binding energy between faces includes that of their potentials, and spectra wouldn't show it as it stands. Members can differ in their site and coverage, and their own records have the known errors."], "members": [{"member": "Hf(OEt)4", "note": "4f7/2 of Hf in C8H21HfO4, bonded to 4 O, and to 2 O of the surface; counted from free Hf(OEt)4's Hf bonded to 4 O; its sort is unchecked against measurements", "r²SCAN": 0.04, "HSE06": 0.05, "PBEsol": -0.01}, {"member": "Hf(OiPr)4", "note": "4f7/2 of Hf in C12H29HfO4, bonded to 4 O, and to 2 O of the surface; counted from free Hf(OiPr)4's Hf bonded to 4 O; its sort is unchecked against measurements", "r²SCAN": 0.22, "HSE06": 0.24, "PBEsol": 0.17}, {"member": "Hf(NEtMe)4", "note": "4f7/2 of Hf in C12H34HfN4, bonded to 4 N, and to O of the surface; counted from free Hf(NEtMe)4's Hf bonded to 4 N; its sort is unchecked against measurements", "r²SCAN": 1.76, "HSE06": 1.79, "PBEsol": 1.69}, {"member": "Hf(NEt2)4", "note": "4f7/2 of Hf in C16H41HfN4, bonded to 4 N, and to O of the surface; counted from free Hf(NEt2)4's Hf bonded to 4 N; its sort is unchecked against measurements", "r²SCAN": 0.44, "HSE06": 0.45, "PBEsol": 0.37}], "agreement": {"margin": 0.1, "all methods": {"on_each_member's_sign": {"agree": 3, "disagree": 0, "too_close_to_tell": 1}, "on_each_pair's_order": {"agree": 6, "disagree": 0}}, "HSE06 against r²SCAN": {"on_each_member's_sign": {"agree": 3, "disagree": 0, "too_close_to_tell": 1}, "on_each_pair's_order": {"agree": 6, "disagree": 0}, "mean_difference": 0.0175, "mean_absolute_difference_as_percent_of_the_mean_size": 2.8, "mean_absolute_difference_in_changes_between_members_as_percent_of_their_mean_size": 1.3}, "PBEsol against r²SCAN": {"on_each_member's_sign": {"agree": 3, "disagree": 0, "too_close_to_tell": 1}, "on_each_pair's_order": {"agree": 6, "disagree": 0}, "mean_difference": -0.06, "mean_absolute_difference_as_percent_of_the_mean_size": 9.8, "mean_absolute_difference_in_changes_between_members_as_percent_of_their_mean_size": 1.5}}}, {"quantity": "O 1s binding energy from the clean face's vacuum level, in eV", "methods_and_checks": ["Plane-wave PAW DFT in VASP 6.6.1, as the difference of total energies with and without a core hole, corrected on a surface for the hole's periodic images. Each functional takes the same structure, which r²SCAN+rVV10 in our DFT code relaxed, mostly from a learned potential's proposal. Each element's binding energies are tied to one measured line, so the functionals' agreement on their size shows little, and it's their changes between members that test them. The runs have a frozen core, and on our test molecules r²SCAN's 2p shifts of Al, Si, P and S were on average 6 to 7% larger than all-electron PySCF's, by up to 0.6 eV, and some metals' were off by as large a share or more. A small shift whose initial- and final-state parts nearly cancel can be off by a larger one. A member with unlike atoms of an element gives the sort that its note names. Unless the quantity names an element, that atom can be of another element from one member to the next, as the one that binds comes first. Outside metals each face has its own zero, its vacuum level, so a change of binding energy between faces includes that of their potentials, and spectra wouldn't show it as it stands. Members can differ in their site and coverage, and their own records have the known errors."], "members": [{"member": "Hf(OEt)4", "note": "1s of O in C8H21HfO4, bonded to H, C and Hf; its sort is unchecked against measurements", "r²SCAN": 538.83, "HSE06": 538.85, "PBEsol": 538.79}, {"member": "Hf(OiPr)4", "note": "1s of O in C12H29HfO4, bonded to H, C and Hf; its sort is unchecked against measurements", "r²SCAN": 538.43, "HSE06": 538.45, "PBEsol": 538.4}], "agreement": {"margin": 0.1, "all methods": {"on_each_member's_sign": {"agree": 2, "disagree": 0}, "on_each_pair's_order": {"agree": 1, "disagree": 0}}, "HSE06 against r²SCAN": {"on_each_member's_sign": {"agree": 2, "disagree": 0}, "on_each_pair's_order": {"agree": 1, "disagree": 0}, "mean_difference": 0.02, "mean_absolute_difference_as_percent_of_the_mean_size": 0.0, "mean_absolute_difference_in_changes_between_members_as_percent_of_their_mean_size": 0.0}, "PBEsol against r²SCAN": {"on_each_member's_sign": {"agree": 2, "disagree": 0}, "on_each_pair's_order": {"agree": 1, "disagree": 0}, "mean_difference": -0.035, "mean_absolute_difference_as_percent_of_the_mean_size": 0.0, "mean_absolute_difference_in_changes_between_members_as_percent_of_their_mean_size": 2.5}}}, {"quantity": "C 1s binding energy from the clean face's vacuum level, in eV", "methods_and_checks": ["Plane-wave PAW DFT in VASP 6.6.1, as the difference of total energies with and without a core hole, corrected on a surface for the hole's periodic images. Each functional takes the same structure, which r²SCAN+rVV10 in our DFT code relaxed, mostly from a learned potential's proposal. Each element's binding energies are tied to one measured line, so the functionals' agreement on their size shows little, and it's their changes between members that test them. The runs have a frozen core, and on our test molecules r²SCAN's 2p shifts of Al, Si, P and S were on average 6 to 7% larger than all-electron PySCF's, by up to 0.6 eV, and some metals' were off by as large a share or more. A small shift whose initial- and final-state parts nearly cancel can be off by a larger one. A member with unlike atoms of an element gives the sort that its note names. Unless the quantity names an element, that atom can be of another element from one member to the next, as the one that binds comes first. Outside metals each face has its own zero, its vacuum level, so a change of binding energy between faces includes that of their potentials, and spectra wouldn't show it as it stands. Members can differ in their site and coverage, and their own records have the known errors."], "members": [{"member": "Hf(OEt)4", "note": "1s of C in C8H21HfO4, bonded to 2 H, O and C; the mean of 3 at 291.35 and 1 at 292.14 in r²SCAN; its sort is unchecked against measurements", "r²SCAN": 291.55, "HSE06": 291.59, "PBEsol": 291.5}, {"member": "Hf(OiPr)4", "note": "1s of C in C12H29HfO4, bonded to H, O and 2 C; the mean of 3 at 291.40 and 1 at 292.07 in r²SCAN; its sort is unchecked against measurements", "r²SCAN": 291.57, "HSE06": 291.63, "PBEsol": 291.56}, {"member": "Hf(NEtMe)4", "note": "1s of C in C12H34HfN4, bonded to 3 H and N; the mean of 3 at 291.43 and 1 at 292.11 in r²SCAN; its sort is unchecked against measurements", "r²SCAN": 291.6, "HSE06": 291.65, "PBEsol": 291.51}, {"member": "Hf(NEt2)4", "note": "1s of C in C16H41HfN4, bonded to 2 H, N and C; its sort is unchecked against measurements", "r²SCAN": 290.39, "HSE06": 290.42, "PBEsol": 290.38}], "agreement": {"margin": 0.1, "all methods": {"on_each_member's_sign": {"agree": 4, "disagree": 0}, "on_each_pair's_order": {"agree": 3, "disagree": 0, "too_close_to_tell": 3}}, "HSE06 against r²SCAN": {"on_each_member's_sign": {"agree": 4, "disagree": 0}, "on_each_pair's_order": {"agree": 3, "disagree": 0, "too_close_to_tell": 3}, "mean_difference": 0.045, "mean_absolute_difference_as_percent_of_the_mean_size": 0.0, "mean_absolute_difference_in_changes_between_members_as_percent_of_their_mean_size": 2.7}, "PBEsol against r²SCAN": {"on_each_member's_sign": {"agree": 4, "disagree": 0}, "on_each_pair's_order": {"agree": 3, "disagree": 0, "too_close_to_tell": 3}, "mean_difference": -0.04, "mean_absolute_difference_as_percent_of_the_mean_size": 0.0, "mean_absolute_difference_in_changes_between_members_as_percent_of_their_mean_size": 7.7}}}, {"quantity": "shift from the substrate's own line, of a surface atom that the species has changed, in eV", "methods_and_checks": ["Plane-wave PAW DFT in VASP 6.6.1, as the difference of total energies with and without a core hole, corrected on a surface for the hole's periodic images. Each functional takes the same structure, which r²SCAN+rVV10 in our DFT code relaxed, mostly from a learned potential's proposal. Each element's binding energies are tied to one measured line, so the functionals' agreement on their size shows little, and it's their changes between members that test them. The runs have a frozen core, and on our test molecules r²SCAN's 2p shifts of Al, Si, P and S were on average 6 to 7% larger than all-electron PySCF's, by up to 0.6 eV, and some metals' were off by as large a share or more. A small shift whose initial- and final-state parts nearly cancel can be off by a larger one. A member with unlike atoms of an element gives the sort that its note names. Unless the quantity names an element, that atom can be of another element from one member to the next, as the one that binds comes first. Outside metals each face has its own zero, its vacuum level, so a change of binding energy between faces includes that of their potentials, and spectra wouldn't show it as it stands. Members can differ in their site and coverage, and their own records have the known errors."], "members": [{"member": "Hf(OEt)4", "note": "1s of surface O bonded to Si, and to Hf of the species; its sort is unchecked against measurements", "r²SCAN": -2.03, "HSE06": -2.03, "PBEsol": -1.95}, {"member": "Hf(OiPr)4", "note": "1s of surface O bonded to Si, and to Hf of the species; its sort is unchecked against measurements", "r²SCAN": -2.01, "HSE06": -2.01, "PBEsol": -1.93}, {"member": "Hf(NEtMe)4", "note": "1s of surface O bonded to Si, and to Hf of the species; its sort is unchecked against measurements", "r²SCAN": -1.01, "HSE06": -0.99, "PBEsol": -0.95}, {"member": "Hf(NEt2)4", "note": "1s of surface O bonded to Si, and to Hf of the species; its sort is unchecked against measurements", "r²SCAN": -2.52, "HSE06": -2.52, "PBEsol": -2.42}], "agreement": {"margin": 0.1, "all methods": {"on_each_member's_sign": {"agree": 4, "disagree": 0}, "on_each_pair's_order": {"agree": 5, "disagree": 0, "too_close_to_tell": 1}}, "HSE06 against r²SCAN": {"on_each_member's_sign": {"agree": 4, "disagree": 0}, "on_each_pair's_order": {"agree": 5, "disagree": 0, "too_close_to_tell": 1}, "mean_difference": 0.005, "mean_absolute_difference_as_percent_of_the_mean_size": 0.3, "mean_absolute_difference_in_changes_between_members_as_percent_of_their_mean_size": 1.3}, "PBEsol against r²SCAN": {"on_each_member's_sign": {"agree": 4, "disagree": 0}, "on_each_pair's_order": {"agree": 5, "disagree": 0, "too_close_to_tell": 1}, "mean_difference": 0.08, "mean_absolute_difference_as_percent_of_the_mean_size": 4.2, "mean_absolute_difference_in_changes_between_members_as_percent_of_their_mean_size": 2.6}}}, {"quantity": "N 1s binding energy from the clean face's vacuum level, in eV", "methods_and_checks": ["Plane-wave PAW DFT in VASP 6.6.1, as the difference of total energies with and without a core hole, corrected on a surface for the hole's periodic images. Each functional takes the same structure, which r²SCAN+rVV10 in our DFT code relaxed, mostly from a learned potential's proposal. Each element's binding energies are tied to one measured line, so the functionals' agreement on their size shows little, and it's their changes between members that test them. The runs have a frozen core, and on our test molecules r²SCAN's 2p shifts of Al, Si, P and S were on average 6 to 7% larger than all-electron PySCF's, by up to 0.6 eV, and some metals' were off by as large a share or more. A small shift whose initial- and final-state parts nearly cancel can be off by a larger one. A member with unlike atoms of an element gives the sort that its note names. Unless the quantity names an element, that atom can be of another element from one member to the next, as the one that binds comes first. Outside metals each face has its own zero, its vacuum level, so a change of binding energy between faces includes that of their potentials, and spectra wouldn't show it as it stands. Members can differ in their site and coverage, and their own records have the known errors."], "members": [{"member": "Hf(NEtMe)4", "note": "1s of N in C12H34HfN4, bonded to H, 2 C and Hf; the mean of 1 at 405.06 and 1 at 405.72 in r²SCAN; its sort is unchecked against measurements", "r²SCAN": 405.39, "HSE06": 405.5, "PBEsol": 405.42}, {"member": "Hf(NEt2)4", "note": "1s of N in C16H41HfN4, bonded to 2 C and Hf; the mean of 1 at 402.02 and 2 at 402.38 in r²SCAN; its sort is unchecked against measurements", "r²SCAN": 402.26, "HSE06": 402.3, "PBEsol": 402.42}], "agreement": {"margin": 0.1, "all methods": {"on_each_member's_sign": {"agree": 2, "disagree": 0}, "on_each_pair's_order": {"agree": 1, "disagree": 0}}, "HSE06 against r²SCAN": {"on_each_member's_sign": {"agree": 2, "disagree": 0}, "on_each_pair's_order": {"agree": 1, "disagree": 0}, "mean_difference": 0.075, "mean_absolute_difference_as_percent_of_the_mean_size": 0.0, "mean_absolute_difference_in_changes_between_members_as_percent_of_their_mean_size": 2.2}, "PBEsol against r²SCAN": {"on_each_member's_sign": {"agree": 2, "disagree": 0}, "on_each_pair's_order": {"agree": 1, "disagree": 0}, "mean_difference": 0.095, "mean_absolute_difference_as_percent_of_the_mean_size": 0.0, "mean_absolute_difference_in_changes_between_members_as_percent_of_their_mean_size": 4.2}}}]}